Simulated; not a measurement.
{"formula": "AgAlO2", "space_group": "Pna2_1", "property": "point defect", "of": {"defect": "C on O's site", "site": ["O", "4a", 0.1217, 0.1735, 0.4355]}, "method": {"name": "r²SCAN supercell at one k-point, searched from several starting structures in PBEsol, corrected for its size, and set against HSE06's band edges", "program": "VASP 6.6.1, with our DFT code for the band edges and the permittivity, our DFT code for the search for higher spins, and pydefect 0.10.1 for the correction", "known_error": "Twenty-four acceptors' levels were 0.26 eV from measured ones on average, and mostly too deep; formation energies were 0.5 eV off for Schottky and Frenkel pairs, nearly all in halides, and a like calculation of neutral oxygen vacancies was 0.8 eV off."}, "notes": ["The remaining notes are on the crystal's structure and ground state.", "A real form can lie above another if it is made at high pressure or temperature. DFT can also misrank two forms, as r²SCAN puts rutile above anatase, and hcp Co above bcc.", "r²SCAN puts Cu's and Ag's filled d levels too high, so such a compound's gap is typically 0.8 to 1.5 eV too narrow, and can close."], "caution": "Some of these results are doubtful; see the notes after them.", "structure": {"cell": {"a": 5.395, "b": 6.97, "c": 5.417}, "sites": [["Ag", "4a", 0.053, 0.135, 0], ["Al", "4a", 0.0643, 0.6245, -0.0002], ["O", "4a", 0.0313, 0.5682, 0.3145], ["O", "4a", 0.1217, 0.1735, 0.4355]], "relaxed_in": "r²SCAN", "starting_structure": "a measured one from the Crystallography Open Database"}, "values": {"host_band_gap_eV": 2.39, "stable_charges": null, "transition_levels": [{"charges": "+2/+1", "above_valence_band_eV": null, "below_conduction_band_eV": null}, {"charges": "+1/0", "above_valence_band_eV": null, "below_conduction_band_eV": null}, {"charges": "0/-1", "above_valence_band_eV": 2.18, "below_conduction_band_eV": 0.21}], "formation_energy_with_fermi_level_at_valence_band_top_eV": {"+2": null, "+1": null, "0": 11.35, "-1": 13.53, "-2": 16.65}, "formation_energy_with_fermi_level_in_mid_gap_eV": null, "growth_for_these_energies": {"chemical_potentials_from_elements_at_0_K_eV": {"C": -4.05, "O": -0.3}, "in_equilibrium_with": ["the phases into which the crystal would decompose, in its place", "solid Al₂O₃ from the Materials Project", "solid Ag₃O from the Materials Project", "solid Ag₂CO₃ from the Materials Project"]}, "unpaired_electrons": {"+2": 0, "+1": 1, "0": null, "-1": 1}}, "ground_state": {"method": "r²SCAN", "program": "our DFT code", "energy_above_hull_meV_per_atom": 83, "magnetic_order": "none"}, "notes_on_the_results": {"notes": ["Charges from +2 to −2 were calculated, in a supercell of 64 atoms whose images lie 10.3 Å apart. There, at one mean-value k-point, away from Γ, VASP relaxed 15 defect structures with PBEsol, and then, with r²SCAN, the best at each charge that the defect held. A relaxation stops, often at its first step in the second functional, once it is predicted to gain under 4 meV more in the first or 8 meV in the second, and that gain is counted. One that runs out of steps may have up to 50 meV left. The size correction (after Kumagai and Oba) uses a static permittivity of 7.6 to 9.8 by axis. Of two sites it is on the one that is lowest at a charge of −2, by 0.11 eV in PBEsol. Its other charges were started only there, and on another site its levels may differ.", "Aligned by the mean electrostatic potential, HSE06's valence-band top lies 0.87 eV below r²SCAN's, and its conduction-band bottom 0.27 eV above r²SCAN's, whose gap is 1.25 eV with the supercell's settings. Unless it is said below, a deep level stays put while those edges move, so its depth changes by that edge's shift.", "At a charge of −1, with one unpaired electron and 61% of the atoms' spin on one C and two Ag, it has 2 Al at 1.93 Å and 3 Ag at 2.09 to 2.45 Å, where O had 2 Al at 1.76 Å and 2 Ag at 2.37 to 2.40 Å, and lies 0.3 Å off the site. At a charge of 0, it has 2 Al at 1.95 Å and 3 Ag at 2.08 to 2.40 Å, where O had 2 Al at 1.76 Å and 2 Ag at 2.37 to 2.40 Å, and lies 0.3 Å off the site. At a charge of +1, with one unpaired electron and 60% of the atoms' spin on one C and one Ag, it has 2 Al at 1.99 Å and 3 Ag at 2.10 to 2.33 Å, where O had 2 Al at 1.76 Å and 2 Ag at 2.37 to 2.40 Å, and lies 0.3 Å off the site. At a charge of +2, it has 2 Al at 2.03 Å and 3 Ag at 2.07 to 2.29 Å, where O had 2 Al at 1.76 Å and 2 Ag at 2.37 to 2.40 Å, and lies 0.4 Å off the site.", "By these energies the crystal can't form from O₂ at 1000 K and 1 bar (−1.10 eV for O), so, of the growths that its competing phases allow, the one that needs the least of that gas is taken, whether or not it is the best. These energies put the crystal 24 meV per atom above its competing phases of other formulas, which is within the functional's error, so it is taken as level with them, which narrows the chemical potentials' range or fixes them.", "Where a closed shell's last filled and first empty orbitals lay close in energy and were at least partly localised, our DFT code relaxed it in r²SCAN both without spin and as a triplet. For the charge of +2, where they lay 0.24 eV apart, the triplet lies 0.97 eV higher than the closed shell once the spread carriers have moved with the band edges (0.10 eV higher before). For the charge of 0, where they lay 0.56 eV apart, the triplet was then relaxed in VASP too, and there it lies 0.01 eV higher than the closed shell. So the spin at 0 is unsure in r²SCAN. No state with opposed spins and no net moment was sought.", "This method gives each carrier all of its band edge's move from r²SCAN to HSE06, or none of it, though a carrier may really take a part. Carriers that several atoms near the defect share are given none, which may leave the calculated state too low at a charge of +2 and +1. So the energy at a charge of +2 or +1 turns on that, and isn't settled. That leaves the list of stable charges, the formation energy in mid-gap and the levels (+2/+1) and (+1/0) unsettled.", "These numbers aren't settled, and are only for information. With the Fermi level at the valence-band top, the formation energy came out at 9.53 eV at a charge of +2 and 9.94 eV at +1. Counted from the valence-band top, the runs put the level (+2/+1) at 0.40 eV and the level (+1/0) at 1.42 eV. In mid-gap the formation energy came out at 11.13 eV.", "At a charge of −2, where it isn't stable, the last carriers may be the band's own, which only so small a cell holds near the defect. The level (0/−1) lies inside r²SCAN's own conduction band, and would leave the gap if it moved with that edge to HSE06's. By this method, the last hole at a charge of +2 is bound hardly more deeply, if at all, than one that traps itself in the perfect crystal, which gains 0.63 eV with its self-interaction avoided. So it may belong or pass to the host, and that charge may not be stable. Only the nearest neighbours are listed, so longer bonds may be left out.", "With two or more holes, this defect may have a lower structure than the search found, since the atoms around it can then bond or move in more ways than were tried. So the values that this is likeliest to change aren't given, and the others are for the structures that were found.", "The remaining notes are on the crystal's structure and ground state.", "The crystal lies 83 meV per atom above another structure of this formula, a measured one (COD 1509232) in space group P6_3/mmc."]}, "run_times": {"this_property": ["Our DFT code, r²SCAN single point (16 atoms, 54 k-points): 9 s on 4 vCPUs (AMD EPYC).", "Our DFT code, HSE06 single point (16 atoms, 90 k-points): 58 s on 16 vCPUs (AMD EPYC).", "Our DFT code, r²SCAN single point with band energies (16 atoms, 108 k-points, bands at 4 k-points): 19 s on 4 vCPUs (AMD EPYC).", "Our DFT code, r²SCAN DFPT Γ-point phonons, permittivity and Born charges with their ground state (16 atoms, 96 k-points, further k-points of its own for the field's response): 84 s on 16 vCPUs (AMD EPYC).", "pydefect, finite-size charge corrections, 18 runs: 2 to 3 s each on 4 vCPUs (AMD EPYC), summing to 50 s.", "Our DFT code, r²SCAN relaxation of a supercell's atoms, to compare its spins, 4 runs (64 atoms, 1 k-point): from 70 s (2 steps) to 5.6 min (spin-polarised, 4 steps) on 4 vCPUs (Intel Xeon), summing to 11 min.", "Its runs, timed or not, include those on the perfect crystal, and any on an element, but not those behind its hull of competing phases."]}}